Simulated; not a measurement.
{"formula": "ScTiGa2", "space_group": "P4/mmm", "property": "plasma frequency and Fermi velocity", "method": {"name": "r²SCAN", "program": "The DFT code and BoltzTraP2 26.3.1", "known_error": "In our tests on 28 metals, its plasma frequencies missed the measured ones by 13% in the median and were mostly too high, most of all in the magnets Fe and FeSn, at 1.7 and 2.6 times the measured."}, "notes": ["BoltzTraP2 interpolated the bands from 354 irreducible k-points. The sums over the Fermi surface are at 300 K, without spin–orbit coupling. The plasma frequency is Drude's, unscreened. All electrons are taken to have one mean free path λ, which isn't calculated. Correlations that make electrons heavier are left out.", "These are the figures of the magnetic order that is given, and can change much with that order.", "The remaining notes are on the crystal's structure and ground state.", "r²SCAN can give a metal moments that are too large, or that the real one lacks, and can choose the wrong order."], "values": {"plasma_frequency_eV": 4.13, "rms_fermi_velocity_1e5_m_per_s": 5.82, "resistivity_times_mean_free_path_1e-16_ohm_m2": 18.3, "lowest_plasma_frequency_eV": 2.65, "highest_plasma_frequency_eV": 4.69, "resistivity_times_mean_free_path_along_best_axis_1e-16_ohm_m2": 14.6, "resistivity_times_mean_free_path_along_worst_axis_1e-16_ohm_m2": 37.8}, "structure": {"cell": {"a": 4.094, "c": 4.1}, "sites": [["Sc", "1a", 0, 0, 0], ["Ti", "1c", 0.5, 0.5, 0], ["Ga", "2e", 0, 0.5, 0.5]], "relaxed_in": "r²SCAN", "starting_structure": "a calculated one from the Alexandria database"}, "ground_state": {"method": "r²SCAN", "program": "dft", "energy_above_hull_meV_per_atom": 48, "magnetic_order": "antiferromagnetic"}, "notes_on_the_results": {"notes": ["The plasma frequency is 4.69 eV in the ab plane and 2.65 along c, with a root mean square of 4.13. On their own k-mesh, these sums have 0.33 states per eV and atom at the Fermi level.", "The resistivity times λ is 14.6 × 10⁻¹⁶ Ω m² in the ab plane and 37.8 along c, with a harmonic mean of 18.3."]}, "run_times": {"this_property": ["r²SCAN single point with band energies, 5 runs (8 atoms, 648 k-points, spin-polarised): from 10 s (bands at 354 k-points) to 18 s (bands at 320 k-points) on 16 vCPUs, summing to 70 s.", "BoltzTraP2, band interpolation and Boltzmann transport, 3 runs (8 atoms, 12 bands): from 8 s (65 irreducible k-points) to 13 s (160 irreducible k-points) on 4 vCPUs (Intel Xeon), summing to 30 s.", "Together these used 21 vCPU-minutes."]}}